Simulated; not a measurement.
{"formula": "Mg2Ta2FeCoIr2", "space_group": "P-4m2", "property": "magnetic moments under pressure", "method": {"name": "r²SCAN, from cells of slightly less and more volume with the shape and atoms relaxed, at 0 K", "program": "dft", "known_error": "In our tests of r²SCAN on three strongly magnetic metals, the net moment's fall with pressure was within 12% of the measured one in two of them, but three times too small in YFe₂, and in 29 crystals whose d ln m/d ln V was 1 or more, another meta-GGA found no magnetic order in half, and typically differed by a factor of two in the rest."}, "notes": ["The values leave out spin–orbit coupling.", "The remaining notes are on the crystal's structure and ground state.", "r²SCAN puts the magnetic metals Cr, Fe and Co too low in energy beside many of their compounds, so one that has been made can seem unstable, most of all where that element is among its competing phases.", "r²SCAN can give a metal moments that are too large, or that the real one lacks, and can choose the wrong order."], "values": {"log_moment_slope_with_log_volume": 4.08, "hydrostatic_bulk_modulus_GPa": 172}, "structure": {"cell": {"a": 4.369, "c": 6.175}, "sites": [["Mg", "2g", 0, 0.5, 0.2521], ["Ta", "2g", 0, 0.5, 0.7529], ["Fe", "1a", 0, 0, 0], ["Co", "1c", 0.5, 0.5, 0.5], ["Ir", "1b", 0.5, 0.5, 0], ["Ir", "1d", 0, 0, 0.5]], "relaxed_in": "r²SCAN", "starting_structure": "a calculated one from the Open Quantum Materials Database"}, "ground_state": {"method": "r²SCAN", "program": "dft", "energy_above_hull_meV_per_atom": 63, "magnetic_order": "ferrimagnetic", "kind_of_order_is_decided_in_this_method": false}, "notes_on_the_results": {"notes": ["With 2% less and more volume (steps of 0.02 in ln V), and the shape and atoms relaxed, in the same magnetic order, the pressure changes by +3.63 and −3.25 GPa, which is a bulk modulus of 172 GPa. Each 1% of volume changes a by 0.30% and c by 0.39%.", "The integral of the spin density's size, which is 0.57 μB per atom, changes by −8.53% when squeezed and by +7.79% when stretched, so d ln m/d ln V is 4.08. The net moment changes by +0.169 and −0.178 μB per formula unit."]}, "run_times": {"this_property": ["r²SCAN relaxation in a fixed cell, 7 runs (8 atoms, 720 k-points, spin-polarised): from 25 s (2 steps) to 30 s (3 steps) on 16 vCPUs (AMD EPYC), summing to 3.2 min."]}}